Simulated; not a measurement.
{"property": "capture of carriers at a defect's level", "host": "wurtzite AlN", "formula": "AlN", "space_group": "P6_3mc", "defect": "Y on a site of Al next to an interstitial H", "symbol": "Y_Al–H_i", "level": "(0/-1)", "series": ["Capture at the levels of Y_Al–H_i in wurtzite AlN", "Capture at the (0/-1) level of Y_Al in wurtzite AlN, alone and with a neighbouring defect", "Capture at the (0/-1) level of H_i in wurtzite AlN, alone and with a neighbouring defect"], "method": "Every value is calculated by DFT, and not measured, in our plane-wave PAW DFT code. Each is under its method's name: the screened hybrid HSE06; DD-r²SCAN, which is r²SCAN with a share of 1/ε∞ = 0.236 of unscreened exact exchange; the middle-range hybrid HISS; or plain r²SCAN, whose gap is too narrow. The cell has 160 sites, on r²SCAN's lattice, with one mean-value k-point and smooth cutoffs centred on 480 eV (HSE06 and HISS) and 510 eV (DD-r²SCAN and r²SCAN). Each charge's start came from a search of many sites, shapes and spins in r²SCAN and HSE06, on an earlier build. HSE06 relaxed those starts. To find two states that a downhill path joins, one charge's structure is then given the other charge and relaxed. Each method relaxed both states at those spins, and followed each along the line through the minima, with closed shells kept unpolarised. Lower electronic states were searched for at both minima's structures, and not at the other points. The points take a looser SCF tolerance than the default, which moved a test's energy by under 0.2 meV. Where the carrier leaves its orbital on the defect, the difference of the two curves is extended as a straight line. Levels have Kumagai and Oba's correction (Phys. Rev. B 89, 195205), and count from that method's own band edges. The ions beyond the cell are added, as a second vibration that a point charge displaces, to the relaxation energies, Huang–Rhys factors, light, barriers and cross-sections. Cross-sections follow Alkauskas, Yan and Van de Walle (Phys. Rev. B 90, 075202), on each method's anharmonic curves. All take HSE06's electron–phonon coupling with the bands within 26 meV of the edge, uncorrected for the cell's charge, and a point charge's Sommerfeld factor at HSE06's harmonic mean mass. That analysis is by our own code. There is no spin–orbit coupling, dispersion term, vibrational entropy or narrowing of the gap by vibrations.", "lab_check": {"result": "This kind missed most of the marks that were set before it was compared with measurements. Only its levels passed. The figures are HSE06's, mostly for Si, Ge and GaN, and no gate oxide or silicon nitride was checked.", "levels": "Passed in HSE06 and DD-r²SCAN, and missed in the other two. 55 of 57 were found, and missed by 0.13 eV on average (10% of the gap), and by up to 0.67. DD-r²SCAN's missed by 0.13, HISS's by 0.18 and r²SCAN's by 0.28. Differences within a host missed by 0.14 eV, which is 90% of their mean size, though those over 0.2 eV had the right sign in 93% of pairs. The only three in oxides (Ga₂O₃ and ZnO) were all about 0.4 eV too shallow (34 to 71% of their depth). HSE06's gaps of GaN and AlN are 8% too narrow, and the other hybrids' 5 to 16% too wide. Oxides' gaps may be further off.", "relaxation_energies": "Missed. 20 were too large by 0.17 eV on average (53% of the measured mean), as an offset and not a factor, and the other hybrids' were larger still. In GaN about 0.07 eV of that comes from how the measured ones are defined. Changes within a host were good to 28%, and those over 0.1 eV had the right sign in 96% of pairs. Ten phonon energies were 37% too low, largely as they leave out the ions beyond the cell.", "light": "Missed. All 16 energies were too low, by 0.45 eV on average (17%; DD-r²SCAN's missed by 12% and HISS's by 11%) and by up to 1.3 in ZnO, though changes over 0.2 eV within a host all had the right sign. Ten widths in GaN were within 11% on average, but their order was unreliable.", "cross_sections": "Missed badly. 30 of 44 got a value. The 16 that release under three times their relaxation energy were off by a median factor of 10, and by up to 10⁵. The other 14 were off by a median factor of about 6,000, and by up to 10¹⁰ or more, nearly all too low, as were all 7 at attractive centres.", "barriers": "Missed. The cross-sections' own had a value for only 11, which missed by 0.02 eV on average, or as much as their size. Of the 16 classical barriers on the curves, 8 were under 0.1 eV, and the rest were 0.12 to 2.3 eV. So a high barrier or a small cross-section here doesn't show that the real capture is slow."}, "known_error": "A random sample, of 69 levels of 25 defects, was repeated in HSE06 in a cell about twice as large, at one k-point. In gaps over 2 eV the levels moved by 0.3% of the gap on average, the relaxation energies by 1.5% of their mean and the barriers by 5% of theirs. In narrower gaps those were 1.3%, 7% and 27%, the last mostly in a few cases. Cross-sections typically moved under twofold, but at worst by over 10⁵ (in Ge). By the later, fuller set of those repeats, about one in nine distances between the minima, and one in seven Huang–Rhys factors, moved by 10% or more. Searching 26 crossings in all coordinates changed their barriers by about 20% of their mean, and lowered 5 by over 0.1 eV. In a small cell, VASP's HSE06 repeated 172 sums of the two relaxation energies to 0.3% of their mean in the wider gaps, and to 0.5% in the narrower. In one more it ended in another electronic state, and was 55% higher. A barrier that rests on an extended curve is rough. Searching 61 defects again, with three times the random moves, found a lower state at 7 of their 183 stable charges (4%).", "definitions": "Q is the mass-weighted distance along the straight line from the higher charge's minimum (x = 0) to the lower's (x = 1). A charge's relaxation energy is its energy at the other's structure above its own minimum. Its phonon energy is from the cell's curvature along Q about that minimum, and its Huang–Rhys factor counts the phonons in its relaxation. A barrier on the curves is the least classical energy at which the two states meet, with the carrier at its band's edge. Tunnelling or a crossing off the line can make a real activation energy far lower, and a repulsive centre's field adds to it. Marcus's is (released − λ)²/4λ, for the mean relaxation energy λ, where the two are within twofold. A capture is inverted if it releases more than the final charge's relaxation energy. Light's energies are vertical ones, between the level and that band's edge. They're given where they lie in the gap and both charges keep the carrier on the defect, and don't show that it glows. A width is at half height, for a Gaussian. It takes one vibration along the line for all those in the cell, and so is narrower than they would give wherever soft and stiff ones both take part. A cross-section is for direct capture by many phonons alone, into one final structure, and is the coefficient over √(3kT/m), with the density-of-states mass. It leaves out capture through excited or hydrogen-like states, other vibrations, Auger capture and light, so a real one can be far larger. The carrier is taken to be in its band, though many oxides trap holes by themselves. A host's atom between the sites, with an empty site beside it, has sometimes just swung aside by about 1 Å, with its bonds whole. A small v is a vacancy.", "notes_with_values_in_HSE06_unless_they_name_another_method": ["Some of these results are doubtful; see the notes after them."], "band_gap_eV": {"HSE06": 5.59, "DD-r²SCAN": 6.65, "HISS": 6.62, "r²SCAN": 4.91}, "level_above_valence_band_eV": {"HSE06": 2.11, "DD-r²SCAN": 2.59, "HISS": 2.48, "r²SCAN": 1.62}, "distance_between_the_minima_u½Å": {"HSE06": 1.45, "DD-r²SCAN": 1.49, "HISS": 1.51, "r²SCAN": 1.4}, "longest_move_of_an_atom_Å": {"HSE06": 0.29, "DD-r²SCAN": 0.3, "HISS": 0.31, "r²SCAN": 0.23}, "part_of_each_relaxation_energy_from_ions_beyond_the_cell_eV": 0.2, "states": [{"charge": 0, "net_spin_μB": 1, "structure_in_HSE06": "One Y lies on a 4-fold site of Al, with 1 H at 2.15 Å and 5 N at 2.16 to 2.89 Å. One H lies between the sites, with 3 Al at 2.00 to 2.36 Å, 4 N at 2.04 to 2.29 Å and 1 Y at 2.15 Å. Those two atoms are 2.15 Å apart.", "relaxation_energy_eV": {"HSE06": 1.01, "DD-r²SCAN": 1.1, "HISS": 1.18, "r²SCAN": 0.85}, "phonon_energy_meV": {"HSE06": 59, "DD-r²SCAN": 61, "HISS": 63, "r²SCAN": 55}, "Huang_Rhys_factor": {"HSE06": 15.0, "DD-r²SCAN": 17.0, "HISS": 17.0, "r²SCAN": 14.0}}, {"charge": -1, "net_spin_μB": 0, "structure_in_HSE06": "One Y lies on a 4-fold site of Al, with 1 H at 1.96 Å and 5 N at 2.17 to 2.92 Å. One H lies between the sites, with 2 Al at 1.77 to 1.78 Å and 1 Y at 1.96 Å. Those two atoms are 1.96 Å apart.", "relaxation_energy_eV": {"HSE06": 1.32, "DD-r²SCAN": 1.43, "HISS": 1.5, "r²SCAN": 1.18}, "phonon_energy_meV": {"HSE06": 68, "DD-r²SCAN": 70, "HISS": 71, "r²SCAN": 66}, "Huang_Rhys_factor": {"HSE06": 18.0, "DD-r²SCAN": 19.0, "HISS": 20.0, "r²SCAN": 16.0}}], "electron_capture": {"reaction": "Y_Al–H_i(0) + e⁻ → Y_Al–H_i(-1)", "centre": "neutral", "energy_released_eV": {"HSE06": 3.48, "DD-r²SCAN": 4.06, "HISS": 4.14, "r²SCAN": 3.28}, "Marcus's_barrier_eV": {"HSE06": 1.15, "DD-r²SCAN": 1.54, "HISS": 1.46, "r²SCAN": 1.27}, "emitted_light_eV": {"HSE06": 2.16, "DD-r²SCAN": 2.62, "HISS": 2.64, "r²SCAN": 2.11}, "its_width_at_0_K_eV": {"HSE06": 0.75, "DD-r²SCAN": 0.78, "HISS": 0.8, "r²SCAN": 0.71}, "absorbed_light_that_frees_the_carrier_eV": {"HSE06": 4.49, "DD-r²SCAN": 5.15, "HISS": 5.32, "r²SCAN": 4.13}, "direct_multiphonon_cross_section_at_300_K_cm²": {"HSE06": 4.4e-21, "DD-r²SCAN": 3.7e-23, "HISS": 4.9e-23, "r²SCAN": 3.8e-21}, "its_range_among_the_hybrids_in_decades": 2.1, "in_HSE06": {"coupling_eV_per_u½Å": 0.055, "coupling_taken_at": "Y_Al–H_i(-1)", "Sommerfeld_factor_at_300_K": 1.0, "coefficient_at_300_K_cm³_per_s": 9.4e-14, "cross_section_cm²": {"150 K": 1.7e-21, "450 K": 2.1e-20}, "its_activation_energy_near_300_K_eV": 0.08}}, "hole_capture": {"reaction": "Y_Al–H_i(-1) + h⁺ → Y_Al–H_i(0)", "centre": "attractive", "energy_released_eV": {"HSE06": 2.11, "DD-r²SCAN": 2.59, "HISS": 2.48, "r²SCAN": 1.62}, "barrier_rests_on_an_extended_curve_in": "HISS", "Marcus's_barrier_eV": {"HSE06": 0.19, "DD-r²SCAN": 0.35, "HISS": 0.24, "r²SCAN": 0.09}, "emitted_light_eV": {"HSE06": 1.11, "DD-r²SCAN": 1.49, "HISS": 1.3, "r²SCAN": 0.78}, "its_width_at_0_K_eV": {"HSE06": 0.56, "DD-r²SCAN": 0.58, "HISS": 0.61, "r²SCAN": 0.51}, "absorbed_light_that_frees_the_carrier_eV": {"HSE06": 3.43, "DD-r²SCAN": 4.02, "HISS": 3.98, "r²SCAN": 2.8}, "doubts_on_the_cross_section": "With the coupling at Y_Al–H_i(-1) instead, HSE06 gives 2.7e-19 cm². An attractive centre often captures much faster through its hydrogen-like states.", "direct_multiphonon_cross_section_at_300_K_cm²": {"HSE06": 2e-17, "DD-r²SCAN": 1.6e-19, "HISS": 4.5e-18, "r²SCAN": 4.3e-16}, "its_range_among_the_hybrids_in_decades": 2.1, "in_HSE06": {"coupling_eV_per_u½Å": 0.02, "coupling_taken_at": "Y_Al–H_i(0)", "Sommerfeld_factor_at_300_K": 16.0, "coefficient_at_300_K_cm³_per_s": 1.8e-10, "cross_section_cm²": {"150 K": 2.9e-17, "450 K": 2.3e-17}, "its_activation_energy_near_300_K_eV": 0.0}}, "agreement_between_methods": {"the_level_lies": {"in the gap's lower half": "HSE06, DD-r²SCAN, HISS and r²SCAN"}, "the_lower_barrier_on_the_curves_is": {"the hole's": "HSE06, HISS and r²SCAN", "neither, within 0.05 eV or both too high": "DD-r²SCAN"}, "the_electron's_capture_is": {"inverted": "HSE06, DD-r²SCAN, HISS and r²SCAN"}, "the_hole's_capture_is": {"inverted": "HSE06, DD-r²SCAN, HISS and r²SCAN"}, "range_of_λ_among_the_hybrids_as_percent_of_its_mean": 14}, "atoms_in_HSE06": {"orbital_that_takes_the_carrier": "By Löwdin's projections at x = 0.5 and one k-point, which can make like atoms differ, it has 38% on H1 (mostly s), 9% on N7 (mostly p), 7% on N1 (mostly p), 7% on N2 (mostly p), 6% on Y1 (mostly d) and 6% on N3 (mostly p), and 1% on the half of the atoms that is furthest from the defect.", "bonds_and_near_distances_that_change_most_Å_from_0_to_-1": ["Al1–H1 2.005 → 1.771", "Al2–H1 2.007 → 1.778", "Y1–H1 2.149 → 1.960", "Al2–N9 1.879 → 1.965", "N8–Al1 1.875 → 1.958", "N3–Y1 2.159 → 2.207"], "columns": "atom | place at x = 0, in Å from the defect's middle | move to x = 1, in Å | moments at x = 0 and 1, in μB | Bader charges likewise", "nearest_atoms": ["Y1 | -0.83 -0.48 -0.49 | 0.03 0.02 0.01 | 0.08 0.00 | 1.98 1.98", "H1 | 0.83 0.48 0.49 | -0.03 -0.02 -0.28 | 0.31 0.00 | -0.21 -0.78", "Al1 | 2.34 -0.48 -0.40 | -0.11 0.08 0.04 | 0.05 0.00 | 2.48 2.49", "Al2 | 0.77 2.27 -0.40 | 0.01 -0.13 0.05 | 0.05 0.00 | 2.49 2.49", "N1 | 0.75 2.24 1.53 | 0.01 0.03 0.05 | 0.09 0.00 | -2.42 -2.47", "N2 | 2.32 -0.48 1.53 | 0.03 -0.01 0.05 | 0.08 0.00 | -2.42 -2.47", "N3 | -2.62 -1.52 -1.09 | -0.01 0.00 0.00 | 0.02 0.00 | -2.35 -2.39", "N4 | 0.97 -1.52 -1.09 | -0.01 -0.04 -0.04 | 0.02 0.00 | -2.34 -2.35", "N5 | -0.82 1.60 -1.09 | -0.03 0.01 -0.03 | 0.02 0.00 | -2.34 -2.35", "N6 | -0.82 -0.48 1.73 | -0.01 -0.01 0.02 | 0.05 0.00 | -2.34 -2.37", "N7 | 2.32 1.33 -1.01 | 0.08 0.04 -0.05 | 0.07 0.00 | -2.44 -2.47", "Al3 | 2.31 1.33 2.12 | -0.01 -0.01 0.00 | 0.02 0.00 | 2.48 2.48", "N8 | 3.88 -1.37 -0.98 | -0.04 0.03 0.02 | 0.00 0.00 | -2.48 -2.48", "N9 | 0.77 4.06 -0.98 | 0.00 -0.05 0.02 | 0.00 0.00 | -2.48 -2.48"]}, "curves_in_HSE06": {"columns": "x | Q in u½Å | the cell's energy in eV above its own minimum, of Y_Al–H_i(0) | of Y_Al–H_i(-1). Brackets mark a point that the curve leaves out, as one charge's electrons are changing their state there or before it, and a dash one that wasn't obtained.", "points": ["-1.69 | -2.46 | 2.587 | (6.818)", "-1.24 | -1.80 | 1.397 | 5.036", "-0.82 | -1.19 | 0.603 | 3.465", "-0.40 | -0.59 | 0.146 | 2.148", "0.00 | 0.00 | 0.000 | 1.122", "0.25 | 0.36 | 0.054 | 0.641", "0.50 | 0.73 | 0.212 | 0.289", "0.75 | 1.09 | 0.466 | 0.073", "1.00 | 1.45 | 0.807 | 0.000", "1.35 | 1.96 | 1.408 | 0.144", "1.71 | 2.48 | 2.173 | 0.603", "2.08 | 3.01 | (3.110) | 1.400", "2.46 | 3.58 | – | 2.595"]}, "host_crystal": {"primitive_cell_Å": ["3.1071 0.0000 0.0000", "-1.5536 2.6908 0.0000", "0.0000 0.0000 4.9789"], "supercell_matrix": [[-4, 0, 0], [1, -2, 2], [2, 5, 0]], "nearest_image_Å": 12.4, "means_over_directions_in_r²SCAN": {"optical_permittivity": 4.24, "static_permittivity": 8.23, "mean_longitudinal_optical_phonon_meV": 113}, "masses_of_one_band_and_valley_in_HSE06": {"electron": {"density_of_states": 0.3, "harmonic_mean": 0.3}, "hole": {"density_of_states": 1.6, "harmonic_mean": 0.64}}}, "notes_on_the_results": {"notes_with_values_in_HSE06_unless_they_name_another_method": ["Y_Al–H_i(0) is never the lowest charge (a negative U), by at least 1.28 eV: +1 and -1 are equal at 3.39 eV from the valence band's edge."]}, "run_times": ["HSE06 relaxation and search for lower electronic states in our DFT code, 3 runs (161 atoms): 15 to 22 s each on one H100.", "HSE06 in our DFT code: both charges' relaxations, the points of both curves, and the searches for lower electronic states (161 atoms): 109 s on one H100.", "HSE06 relaxation of the perfect supercell, and band edges in the primitive cell, in our DFT code (160 atoms): 16 s on one H200.", "HSE06 electron–phonon couplings with the band edges in our DFT code (161 atoms): 81 s on one H100.", "DD-r²SCAN in our DFT code: both charges' relaxations, the points of both curves, and the searches for lower electronic states (161 atoms): 141 s on one H100.", "DD-r²SCAN relaxation of the perfect supercell, and band edges in the primitive cell, in our DFT code (160 atoms): 17 s on one H200.", "HISS in our DFT code: both charges' relaxations, the points of both curves, and the searches for lower electronic states (161 atoms): 152 s on one H100.", "HISS relaxation of the perfect supercell, and band edges in the primitive cell, in our DFT code (160 atoms): 34 s on one H200.", "r²SCAN in our DFT code: both charges' relaxations, the points of both curves, and the searches for lower electronic states (161 atoms): 527 s on 32 vCPUs (AMD EPYC 9755).", "r²SCAN relaxation of the perfect supercell, and band edges in the primitive cell, in our DFT code (160 atoms): 12 s on one H200."]}